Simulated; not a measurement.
{"title": "CH₃* + H* → CH₄(g), at two neighbouring top atoms (Si–CH₃ and Ge–H) on otherwise H-covered Si(111)", "sort": "recombinative desorption", "process": "epitaxy on Si from the vapour, or its doping, pretreatment or contamination", "equation": "CH₃* + H* → CH₄(g)", "surface": "H-covered Si(111): unreconstructed. Each dangling bond bears H, except at the reacting site. The site is two neighbouring top atoms (Si and Ge), of which the first bears CH₃ and the second H. In the equation, * marks a group on the surface.", "series": [{"series": "recombinative desorption, as the reaction changes (crystal: Si; face: (111); cover of the other sites: H; site: two neighbouring top atoms; site's atoms: Si and Ge)", "what_changes": "the reaction", "here": "CH₃* + H* → CH₄(g), at two neighbouring top atoms (Si–CH₃ and Ge–H)"}, {"series": "recombinative desorption, as the face changes (reaction: CH₃* + H* → CH₄(g); crystal: Si; cover of the other sites: H; site's atoms: Si and Ge)", "what_changes": "the face", "here": "(111), at two neighbouring top atoms (Si–CH₃ and Ge–H)"}, {"series": "recombinative desorption, as the site's atoms change (reaction: CH₃* + H* → CH₄(g); crystal: Si; face: (111); cover of the other sites: H; site: two neighbouring top atoms)", "what_changes": "the site's atoms", "here": "at two neighbouring top atoms (Si–CH₃ and Ge–H)"}], "method": {"slab": "The slab has 8 atomic layers, and was built at the bulk's r²SCAN+rVV10 lattice constants. Its lowest two layers are held, as is the underside's ending of H. The top's reconstruction and cover were chosen, and weren't tested against others. For this record DFT relaxed all but the 27 held atoms of the slab's 93 (GeSi₇₁CH₂₀), in a periodic cell of 11.53 by 11.53 Å at 120° (1.15 nm²) that is 27.5 Å high.", "dft": "Plane-wave PAW DFT in our DFT code, with a cutoff of 510 eV (around which the plane waves fade out), a 2×2 mesh of k-points shifted from Γ by 0.5 and 0.5 of a step, Gaussian smearing of 0.02 eV and a dipole correction. Each gas is one molecule in a box, at the same cutoff. Structures were converged on r²SCAN+rVV10's own forces, to 0.03 eV/Å unless a doubt says otherwise, by our optimiser, in which a learned potential only chooses the next point. Each energy is then a single point with a search for lower electronic states, magnetic ones included. The values in HSE06-D3(BJ), rev-vdW-DF2 and RPBE are such single points on r²SCAN+rVV10's structures, and not those methods' own minima or saddles. RPBE has no dispersion term, so can put a state that dispersion binds, as it does a large adsorbed molecule, far too high.", "search": "Paths were searched with the potential PET-MAD (PET-MAD-S 1.6, learned from r²SCAN without spin), with D3(BJ) added. From 1 choice of reacting atoms it relaxed 95 poses with the bonds half made, tried to climb from 1 of them to saddles, and drove the bonds from 10 other starts, and found 11 paths, repeats included. 2 of the lowest paths were then tried in DFT. The record gives one that runs downhill from the gas if there is one, and otherwise the lowest, preferring those without side reactions. Each saddle has a negative curvature in DFT, and was followed down on both sides. A lower path, or another reaction altogether, may exist.", "zero_point_terms": "They are harmonic, from the vibrations of 12 atoms at and around the reacting bonds, with all the others held. Each is for r²SCAN+rVV10's own states, and needn't suit a method whose value is between others."}, "known_errors": ["This sort of step missed our check against measurements. Against 6 measured barriers to the desorption of H₂ from Si, Ge and diamond, and of HCl and HBr from Ge, with zero-point terms added and the lowest of our mechanisms for each, r²SCAN+rVV10 was off by 0.33 eV on average (15% of their mean size), and too high in 4. On the same structures the error was 0.34 eV (15%) in HSE06-D3(BJ), 0.43 eV (19%) in rev-vdW-DF2, 0.49 eV (21%) in RPBE. Of 8 differences over 0.3 eV between those cases, r²SCAN+rVV10 had the right sign in 8, and was off by 0.63 eV (39%) on average. Most of the references rest on desorption peaks with an assumed prefactor, and are uncertain by about 15%. The largest misses, on diamond, are each for one mechanism. ", "In 94 random steps of this kind, a second search with two to four times the tries found a path more than 0.1 eV lower, or one with no barrier, in 6, where barriers averaged 1.0 eV. Six slower ones hadn't ended, and neither search can find a mechanism that wasn't among its routes.", "On our structures, mostly of non-metals, VASP's single points repeated 133 of r²SCAN+rVV10's barriers to 0.008 eV on average (1% of their mean size), and 159 reaction energies to 0.012 eV (1%). A finer k-mesh moved such values by under 0.01 eV on average (under 1%), and by 0.17 eV at most.", "Energies are electronic ones, extrapolated to no smearing, with no zero-point, thermal or entropy terms and no spin–orbit coupling. They hold for this slab and coverage, and the slab's size wasn't varied for this case."], "doubts": ["Some of these results are doubtful; see the notes after them."], "reacting_bonds": {"site_and_mechanism": "the two groups join and leave", "bonds_to_form": ["C90–H89"], "bonds_to_break": ["Si5–C90", "Ge1–H89"]}, "outcome": "One saddle was found on the path.", "values": [{"quantity": "barrier", "definition": "The energy of the saddle less that of the surface before the step.", "eV": {"r²SCAN+rVV10": 2.82, "HSE06-D3(BJ)": 2.87, "rev-vdW-DF2": 2.59, "RPBE": 2.65}, "agreement": "The slab's 3 methods with dispersion span 0.28 eV, or 10% of r²SCAN+rVV10's value.", "zero_point_term_to_add_eV": {"r²SCAN+rVV10": -0.12}}, {"quantity": "reverse barrier", "definition": "The energy of the saddle less that of the path's end.", "eV": {"r²SCAN+rVV10": 1.07, "HSE06-D3(BJ)": 1.14, "rev-vdW-DF2": 0.89, "RPBE": 1.21}, "agreement": "The slab's 3 methods with dispersion span 0.25 eV, or 23% of r²SCAN+rVV10's value.", "zero_point_term_to_add_eV": {"r²SCAN+rVV10": -0.14}}, {"quantity": "reaction energy", "definition": "The energy of the products apart less that of the surface before the step. It's negative where the step releases energy. The surface after is the lowest of 3 relaxed forms.", "eV": {"r²SCAN+rVV10": 1.84, "HSE06-D3(BJ)": 1.87, "rev-vdW-DF2": 1.81, "RPBE": 1.39}, "agreement": "The slab's 3 methods with dispersion agree on the sign, and span 0.06 eV, or 3% of r²SCAN+rVV10's value. RPBE, without dispersion, has the same sign as r²SCAN+rVV10.", "zero_point_term_to_add_eV": {"r²SCAN+rVV10": 0.01}}, {"quantity": "reaction energy before anything leaves", "definition": "The energy of the path's end less that of the surface before the step.", "eV": {"r²SCAN+rVV10": 1.74, "HSE06-D3(BJ)": 1.73, "rev-vdW-DF2": 1.7, "RPBE": 1.44}, "agreement": "The slab's 3 methods with dispersion agree on the sign, and span 0.04 eV, or 2% of r²SCAN+rVV10's value. RPBE, without dispersion, has the same sign as r²SCAN+rVV10.", "zero_point_term_to_add_eV": {"r²SCAN+rVV10": 0.02}}, {"quantity": "desorption energy of what leaves", "definition": "The energy of the products apart less that of the path's end. It includes the surface's relaxation afterwards, and no barrier to it was searched for.", "eV": {"r²SCAN+rVV10": 0.09, "HSE06-D3(BJ)": 0.13, "rev-vdW-DF2": 0.11, "RPBE": -0.05}, "agreement": "The slab's 3 methods with dispersion agree on the sign, and span 0.04 eV. RPBE, without dispersion, has the opposite sign to r²SCAN+rVV10.", "zero_point_term_to_add_eV": {"r²SCAN+rVV10": -0.01}}], "rate_constants": {"about": "log₁₀ of rates in s⁻¹ over one saddle at one site, by harmonic transition-state theory. Each takes its method's energies, and r²SCAN+rVV10's quantum vibrations of the atoms that the zero-point terms cover, with those under 50 cm⁻¹ raised to that. The spread is that of the methods with dispersion. It isn't the whole error, since tunnelling, other paths, anharmonic motion and the other atoms' entropy are left out. None is given where a barrier is too low for the theory, or from a molecule that the method binds by under 3kT. They haven't been checked against measurements, and aren't rates of growth or etching.", "tables": [{"of": "From the surface before the step over the saddle.", "rates": [{"celsius": 400, "log10_per_second": {"r²SCAN+rVV10": -7.2, "HSE06-D3(BJ)": -7.6, "rev-vdW-DF2": -5.5, "RPBE": -6.0}, "spread_in_decades": 2.1}, {"celsius": 600, "log10_per_second": {"r²SCAN+rVV10": -2.5, "HSE06-D3(BJ)": -2.8, "rev-vdW-DF2": -1.2, "RPBE": -1.6}, "spread_in_decades": 1.6}, {"celsius": 800, "log10_per_second": {"r²SCAN+rVV10": 0.5, "HSE06-D3(BJ)": 0.2, "rev-vdW-DF2": 1.5, "RPBE": 1.2}, "spread_in_decades": 1.3}, {"celsius": 1000, "log10_per_second": {"r²SCAN+rVV10": 2.5, "HSE06-D3(BJ)": 2.3, "rev-vdW-DF2": 3.4, "RPBE": 3.1}, "spread_in_decades": 1.1}]}]}, "states": {"about": "All of these are r²SCAN+rVV10's, unless a key names another method. An atom's number is its place in the cell, and a bonded neighbour is any atom within about 1.3 times the sum of the covalent radii, which at a saddle can be a mere contact. Energies count from the surface before the step, with any arriving gas far away. An imaginary wavenumber is from DFT's curvature along a direction that the optimiser's model gave, so its size is a lower limit. Stiff vibrations are the harmonic ones above 1300 cm⁻¹, of the atoms around the reacting bonds alone. Bader's charges are left out where their basins were doubtful, and on a slab with covalent bonds between like atoms, where their signs can mislead. Löwdin's are on another scale, and are too positive by the electrons that their orbitals miss, as their mean shows. Atoms' moments are Hirshfeld's. A slab's gap and edges are those of the whole thin slab at its k-points, surface states and underside included, so they aren't the material's own. Those points omit Γ, so they can overstate even the slab's gap, and serve only to compare states. Where a molecule has no bound empty level, its LUMO is a state of its box. The dipole is the whole cell's, and is positive where its positive end is on top.", "in_order": [{"state": "the surface before the step", "is": "a minimum", "energy_eV": 0.0, "lengths_Å": {"C90–H89": 3.87, "Si5–C90": 1.89, "Ge1–H89": 1.54}, "stiff_vibrations_per_cm": [1443, 1446, 2044, 3019, 3103, 3105], "bonded_neighbours_Å": {"Ge1": "H89 1.54, Si10 2.38, Si13 2.38, Si14 2.38", "Si5": "C90 1.89, Si14 2.34, Si18 2.35, Si17 2.35", "H89": "Ge1 1.54", "C90": "H91 1.09, H93 1.09, H92 1.09, Si5 1.89"}, "loewdin_charges_e": {"Ge1": 0.02, "Si5": 0.37, "H89": -0.02, "C90": -0.72, "mean of all atoms": 0.04}, "gap_eV": {"r²SCAN+rVV10": 1.25, "HSE06-D3(BJ)": 1.67}, "band_edges_from_the_vacuum_eV": {"r²SCAN+rVV10": {"highest_filled": -4.83, "lowest_empty": -3.58}, "HSE06-D3(BJ)": {"highest_filled": -5.07, "lowest_empty": -3.4}}, "dipole_e_Å": 0.09}, {"state": "the path's start", "is": "a minimum", "energy_eV": 0.0, "lengths_Å": {"C90–H89": 3.88, "Si5–C90": 1.89, "Ge1–H89": 1.54}}, {"state": "the saddle", "is": "a saddle", "energy_eV": 2.82, "lengths_Å": {"C90–H89": 1.36, "Si5–C90": 2.12, "Ge1–H89": 1.99}, "angles_deg": {"Si5–C90–H89": 79, "Ge1–H89–C90": 177}, "imaginary_wavenumber_per_cm": 1202, "stiff_vibrations_per_cm": [1346, 1421, 1453, 2776, 3042, 3127], "bonded_neighbours_Å": {"Ge1": "Si14 2.39, Si13 2.41, Si10 2.45", "Si5": "C90 2.12, Si14 2.32, Si17 2.35, Si18 2.39", "H89": "C90 1.36", "C90": "H93 1.09, H92 1.09, H91 1.12, H89 1.36, Si5 2.12"}, "loewdin_charges_e": {"Ge1": -0.25, "Si5": 0.33, "H89": 0.18, "C90": -0.7, "mean of all atoms": 0.04}, "gap_eV": {"r²SCAN+rVV10": 1.24, "HSE06-D3(BJ)": 1.65}, "dipole_e_Å": 0.24}, {"state": "the path's end", "is": "a minimum", "energy_eV": 1.74, "lengths_Å": {"C90–H89": 1.09, "Si5–C90": 3.85, "Ge1–H89": 4.28}, "bonded_neighbours_Å": {"Ge1": "Si14 2.37, Si10 2.37, Si13 2.37", "Si5": "Si14 2.32, Si18 2.32, Si17 2.33", "H89": "C90 1.09", "C90": "H93 1.09, H92 1.09, H91 1.09, H89 1.09"}, "loewdin_charges_e": {"Ge1": -0.05, "Si5": 0.03, "H89": 0.19, "C90": -0.64, "mean of all atoms": 0.04}, "moments_muB": {"cell": 0.0, "Si5": -0.56, "Ge1": 0.54}, "gap_eV": {"r²SCAN+rVV10": 0.88, "HSE06-D3(BJ)": 1.28}, "dipole_e_Å": -0.01}, {"state": "the surface after the step", "is": "a minimum", "bonded_neighbours_Å": {"Ge1": "Si10 2.37, Si14 2.37, Si13 2.37", "Si5": "Si14 2.32, Si18 2.32, Si17 2.33"}, "loewdin_charges_e": {"Ge1": -0.05, "Si5": 0.03, "mean of all atoms": 0.04}, "moments_muB": {"cell": 0.0, "Si5": -0.58, "Ge1": 0.55}, "gap_eV": {"r²SCAN+rVV10": 0.92, "HSE06-D3(BJ)": 1.33}, "band_edges_from_the_vacuum_eV": {"r²SCAN+rVV10": {"highest_filled": -5.02, "lowest_empty": -4.1}, "HSE06-D3(BJ)": {"highest_filled": -5.23, "lowest_empty": -3.9}}, "dipole_e_Å": -0.03}, {"state": "the leaving gas", "is": "a molecule of CH₄", "lengths_Å": {"C90–H89": 1.09}, "bonded_neighbours_Å": {"H89": "C90 1.09", "C90": "H93 1.09, H89 1.09, H92 1.09, H91 1.09"}, "loewdin_charges_e": {"H89": 0.21, "C90": -0.65, "mean of all atoms": 0.04}, "homo_lumo_gap_eV": {"r²SCAN+rVV10": 9.74, "HSE06-D3(BJ)": 10.18}}]}, "structures": {"about": "Positions in Å of the reacting groups and the atoms that hold them, with the vacuum along +z. The slab is periodic in its plane, so two bonded atoms may be printed a cell apart. The minima and saddles are r²SCAN+rVV10's.", "the path's start": "Ge1 0.01 2.22 17.68; Si5 1.93 5.55 17.71; Si10 0.00 -0.03 16.90; Si13 -1.94 3.34 16.90; Si14 1.95 3.35 16.90; Si17 0.01 6.65 16.90; Si18 3.84 6.65 16.89; H89 0.01 2.22 19.22; C90 1.95 5.56 19.60; H91 1.96 6.58 19.98; H92 1.07 5.06 20.00; H93 2.84 5.05 19.97", "the saddle": "Ge1 0.07 2.37 17.96; Si5 1.86 5.38 17.51; Si10 0.03 0.10 17.03; Si13 -1.87 3.33 16.91; Si14 1.92 3.21 16.69; Si17 -0.03 6.64 16.89; Si18 3.81 6.65 16.99; H89 0.91 3.88 18.94; C90 1.51 4.94 19.55; H91 2.02 5.94 19.57; H92 0.59 5.17 20.09; H93 2.18 4.31 20.13", "the path's end": "Ge1 0.00 2.21 17.66; Si5 1.94 5.55 17.57; Si10 0.00 -0.03 16.90; Si13 -1.94 3.34 16.91; Si14 1.95 3.33 16.92; Si17 0.00 6.66 16.91; Si18 3.86 6.66 16.90; H89 0.25 5.34 20.57; C90 0.75 6.06 21.21; H91 1.13 6.88 20.60; H92 0.06 6.45 21.94; H93 1.59 5.57 21.71"}, "notes_on_the_results": {"doubts": ["A further relaxation, which began with an unpaired electron on each lone dangling bond, lowered the path's end by 0.05 eV and the surface after the step by 0.16 eV in r²SCAN+rVV10, and the values use that form. The way to it wasn't calculated, and any other state with two such bonds may be too high by about as much."]}, "run_times": ["relaxations with the learned potential PET-MAD and D3(BJ) (93 atoms): 23 s on 8 vCPUs (AMD EPYC).", "search for the step's paths with the learned potential PET-MAD and D3(BJ) (93 atoms): 1,111 s on 16 vCPUs (AMD EPYC).", "r²SCAN+rVV10 relaxation in our DFT code, with the learned potential PET-MAD choosing the steps, 8 runs (88 to 95 atoms): 37 to 367 s each on 16 vCPUs (AMD EPYC, Intel Xeon).", "r²SCAN+rVV10 single point in our DFT code, with a search for lower electronic states, 10 runs (88 to 93 atoms): 77 to 225 s each on 16 vCPUs (AMD EPYC, Intel Xeon).", "r²SCAN+rVV10 search for saddles and their ends in our DFT code, with the learned potential PET-MAD choosing the steps (93 atoms): 747 s on 16 vCPUs (AMD EPYC).", "r²SCAN+rVV10 relaxation of a molecule in our DFT code, with the learned potential PET-MAD choosing the steps (5 atoms): 26 s on 8 vCPUs (Intel Xeon).", "r²SCAN+rVV10 single point of a molecule in our DFT code, with a search for lower electronic states (5 atoms): 21 s on 8 vCPUs (AMD EPYC).", "rev-vdW-DF2 single point of a molecule in our DFT code, with a search for lower electronic states (5 atoms): 20 s on 8 vCPUs (AMD EPYC).", "RPBE single point of a molecule in our DFT code, with a search for lower electronic states (5 atoms): 10 s on 8 vCPUs (Intel Xeon).", "HSE06-D3(BJ) single point of a molecule in our DFT code, with a search for lower electronic states (5 atoms): 17 s on 8 vCPUs (Intel Xeon).", "rev-vdW-DF2 single point in our DFT code, with a search for lower electronic states (93 atoms): 46 s on 16 vCPUs (AMD EPYC).", "RPBE single point in our DFT code, with a search for lower electronic states (93 atoms): 52 s on 16 vCPUs (AMD EPYC).", "HSE06-D3(BJ) single point in our DFT code, with a search for lower electronic states (93 atoms): 14 s on one H200.", "rev-vdW-DF2 single points on 3 structures in our DFT code, with a search for lower electronic states (93 atoms): 249 s on 16 vCPUs (AMD EPYC).", "RPBE single points on 3 structures in our DFT code, with a search for lower electronic states (93 atoms): 171 s on 16 vCPUs (AMD EPYC).", "HSE06-D3(BJ) single points on 3 structures in our DFT code, with a search for lower electronic states (93 atoms): 868 s on 16 vCPUs (AMD EPYC).", "r²SCAN+rVV10 force constants by finite differences in our DFT code, 4 runs (88 to 93 atoms): 476 to 1,729 s each on 16 vCPUs (AMD EPYC, Intel Xeon).", "r²SCAN+rVV10 force constants by finite differences in our DFT code (5 atoms): 62 s on 8 vCPUs (AMD EPYC)."]}